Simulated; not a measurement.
{"formula": "Ca4Tl3Sn", "space_group": "P4/mmm", "property": "electric field gradients and quadrupole couplings", "method": {"name": "r²SCAN", "program": "dft", "known_error": "In our tests on 74 crystals, 83 quadrupole couplings of various elements lay typically 10% from the measured ones, and within 25% four times in five, though small ones can be far off."}, "notes": ["The gradients are for atoms at rest. Vzz is the tensor's principal value of largest size. A coupling is the size of eQVzz/h, for the isotope's tabulated quadrupole moment Q (Stone, IAEA, INDC(NDS)-0833, 2021). A site's number counts its element's sites in the structure's order.", "Spin–orbit coupling is left out, which can move the gradients at and beside Tl and Sn. In our tests it moved some heavy elements' by next to nothing, and Bi's in Bi₂Se₃ by over half.", "We haven't compared a gradient at Tl1 and Tl2 with measurement, so the known error doesn't cover it."], "caution": "Some of these results are doubtful; see the notes after them.", "values": {"sites": {"Ca1": {"Vzz_1e21_V_per_m2": 0.04, "asymmetry": 0.0, "Vzz_axis": "along c", "isotope": "43Ca", "quadrupole_coupling_size_MHz": 0.042, "highest_NQR_line_MHz": 0.009}, "Ca2": {"Vzz_1e21_V_per_m2": -0.11, "asymmetry": 0.0, "Vzz_axis": "along c", "isotope": "43Ca", "quadrupole_coupling_size_MHz": 0.106, "highest_NQR_line_MHz": 0.023}, "Tl1": {"Vzz_1e21_V_per_m2": -3.49, "asymmetry": 0.0}, "Tl2": {"Vzz_1e21_V_per_m2": 7.52, "asymmetry": 0.0}, "Sn": {"Vzz_1e21_V_per_m2": -4.74, "asymmetry": 0.0}}}, "structure": {"cell": {"a": 3.858, "c": 15.401}, "sites": [["Ca", "2g", 0, 0, 0.1249], ["Ca", "2g", 0, 0, 0.377], ["Tl", "1c", 0.5, 0.5, 0], ["Tl", "2h", 0.5, 0.5, 0.2489], ["Sn", "1d", 0.5, 0.5, 0.5]], "relaxed_in": "r²SCAN", "starting_structure": "a calculated one from the Alexandria database"}, "ground_state": {"method": "r²SCAN", "program": "dft", "energy_above_hull_meV_per_atom": 22, "magnetic_order": "none"}, "notes_on_the_results": {"notes": ["At Ca2, a coarser mesh of k-points changes the gradient by 16%.", "At Tl1, Tl2 and Sn, a coarser mesh of k-points may change the gradient by up to a quarter, or by 0.04 × 10²¹ V/m² where it is small."]}, "run_times": {"this_property": ["r²SCAN single point with electric field gradients (8 atoms, 1,734 k-points): 14 s on 16 vCPUs (Intel Xeon).", "r²SCAN single point with electric field gradients (8 atoms, 864 k-points): 11 s on 4 vCPUs (AMD EPYC).", "Together these used 4.5 vCPU-minutes."]}}